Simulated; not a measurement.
{"formula": "Sb(CH3)(N3)2", "space_group": "P-1", "property": "relaxed structure and formation energy", "method": {"name": "r²SCAN+rVV10", "program": "dft", "known_error": "On molecular and organic crystals with hydrogen in our tests, none with a Hubbard U, it put 14 formation energies 0.1 eV per atom below their measured enthalpies, and made volumes 5% too small, on average. Its competing phases and elements may have used any of our builds. Put on one zero, their energies agreed within 0.13 meV per atom in nine of ten, but about one magnetic run in fifty ended in another state."}, "notes": ["The values with spin–orbit coupling rest on a further run, with no atom moved. All the others leave it out.", "The hull is built from a list of measured and predicted phases of these elements, in the same method. Most of those were relaxed by a learned potential and then loosely by DFT, which in a few left the potential's cell as it was.", "The formation energy leaves out zero-point energy, which matters with so much hydrogen.", "An organic compound can lie far above the hull and still keep, since its bonds change only over high barriers.", "A label such as N1 counts that element's sites, in the structure's order.", "Our list of phases has no other structure of this formula, so none was compared.", "r²SCAN makes azides too stable beside N₂. In our tests without dispersion, 11 metal azides all came out below their measured formation enthalpies (Gray and Waddington, 1956, Proc. R. Soc. Lond. A 235, 106), by 0.5 to 1.1 eV for each N₃ group. So an azide can seem stable though the real one would release energy by giving off N₂.", "The gap in r²SCAN+rVV10 is typically 20 to 30% too narrow, by our tests."], "structure": {"cell": {"a": 5.63, "b": 6.852, "c": 7.811, "alpha": 100.3, "beta": 107.53, "gamma": 99.98}, "sites": [["Sb", "2i", 0.0482, 0.4596, 0.2583], ["C", "2i", 0.3412, 0.7148, 0.8553], ["N", "2i", 0.0423, 0.321, 0.9193], ["N", "2i", 0.0369, 0.8601, 0.1507], ["N", "2i", 0.0628, 0.3274, 0.5462], ["N", "2i", 0.1091, 0.0326, 0.2125], ["N", "2i", 0.2377, 0.2496, 0.6082], ["N", "2i", 0.4002, 0.173, 0.6614], ["H", "2i", 0.3692, 0.8339, 0.9772], ["H", "2i", 0.3845, 0.7837, 0.7495], ["H", "2i", 0.4662, 0.6133, 0.8944]], "relaxed_in": "r²SCAN+rVV10", "before_relaxation": {"source": "a measured one from the Crystallography Open Database", "space_group": "P-1", "cell": {"a": 5.753, "b": 6.965, "c": 7.958, "alpha": 100.26, "beta": 107.37, "gamma": 100.6}, "sites": [["Sb", "2i", 0.0433, 0.47, 0.2584], ["C", "2i", 0.3341, 0.7105, 0.8552], ["N", "2i", 0.0425, 0.3236, 0.9173], ["N", "2i", 0.0416, 0.8576, 0.1513], ["N", "2i", 0.053, 0.327, 0.5453], ["N", "2i", 0.1164, 0.0275, 0.2094], ["N", "2i", 0.2287, 0.2501, 0.6038], ["N", "2i", 0.3873, 0.175, 0.6521], ["H", "2i", 0.3533, 0.81, 0.9655], ["H", "2i", 0.3735, 0.7802, 0.7667], ["H", "2i", 0.4492, 0.6242, 0.8857]]}}, "values": {"formation_energy_eV_per_atom": 0.296, "energy_above_hull_meV_per_atom": 461, "cohesive_energy_eV_per_atom": 3.91, "band_gap_eV": 2.96, "gap_is_direct": false, "least_direct_gap_eV": 3.16, "density_g_per_cm3": 2.67, "volume_Å3_per_atom": 12.47, "magnetic_order": "none", "formation_energy_with_spin_orbit_eV_per_atom": 0.298, "band_gap_with_spin_orbit_eV": 2.93, "least_direct_gap_with_spin_orbit_eV": 3.13, "dimensions_of_bonding": 1, "is_polar": false, "nearest_neighbours_Å": {"C–H": 1.09, "N–N": 1.14, "Sb–C": 2.14}, "neighbours": {"Sb": "1 C at 2.14 Å and 7 N (2 at 2.22 to 2.24, 2 at 2.55 to 2.64 and 3 at 2.98 to 3.02 Å) [2 more N at 3.30 to 3.38 Å]", "C": "3 H at 1.09 Å and 1 Sb at 2.14 Å", "N1 and N3": "1 N at 1.21 Å and 2 Sb (1 at 2.22 to 2.24 and 1 at 2.55 to 2.64 Å)", "N2 and N5": "2 N at 1.14 to 1.21 Å (178° apart)", "N4": "1 N at 1.14 Å and 1 Sb at 2.98 Å (N–N–Sb 153°)", "N6": "1 N at 1.14 Å", "H1, H2 and H3": "1 C at 1.09 Å"}, "shortest_distances_of_other_pairs_Å": {"Sb–Sb": 3.93}, "lowest_mixture_of_other_formulas": [{"formula": "C3H6N6", "space_group": "P2_1/c", "share_of_atoms": 0.455, "formation_energy_eV_per_atom": -0.23}, {"formula": "N2", "space_group": "P4_2/mnm", "share_of_atoms": 0.333, "formation_energy_eV_per_atom": -0.047, "structure_is_from": "the Materials Project"}, {"formula": "NH3", "space_group": "P2_13", "share_of_atoms": 0.121, "formation_energy_eV_per_atom": -0.365, "structure_is_from": "the Materials Project"}, {"formula": "Sb", "share_of_atoms": 0.091}], "energy_above_that_mixture_meV_per_atom": 461}, "measured": ["Measured at 173 K: a = 5.753 Å, b = 6.965 Å, c = 7.958 Å, α = 100.26°, β = 107.37° and γ = 100.60° (Inorganic Chemistry, 2012; COD 4329846). The relaxed volume is 5.3% smaller. In the measured cell, the relaxed fractional coordinates put every atom but H within 0.10 Å of its measured place, and every H within 0.18 Å. A measured place of H is often rough, above all where it was found with X-rays, which hardly see H and put it too near the atom that it is bonded to.", "Measured: volume 13.17 Å³/atom (173 K, diffraction)."], "notes_on_the_results": {"notes": ["DFT reaches this structure both by itself and after a learned potential has taken the relaxation's first steps. No distortion of lower symmetry was looked for, except any that an order of spins or orbitals brings, so the crystal may be unstable against one.", "Its volume ends 5% smaller than in the measured structure from which it began. The calculation leaves out thermal and zero-point expansion.", "Through its 1 C and 7 N, Sb shares edges with 2 Sb.", "The strongest bonds, judged by their lengths, form chains, and the shortest contact between those is H–H at 2.39 Å. Between atoms other than H it is N–N at 2.97 Å.", "The formation energy is relative to rhombohedral Sb, graphite, N₂ molecules and H₂ molecules.", "No moments survive from a start with parallel spins.", "The band gap is indirect, from a point near k = (0.14, 0.26, −0.21) to a point near k = (−0.37, 0.31, 0.04). The least direct gap lies at a point near k = (0.07, −0.42, 0.03). Here k is in the reciprocal axes of the conventional cell."]}, "run_times": {"relaxation_and_ground_state": ["The learned potential PET-MAD, first guess at the structure, which DFT may not use (22 atoms): 24 s on 4 vCPUs (AMD EPYC).", "r²SCAN+rVV10 single point, 3 runs (22 atoms, 36 k-points): from 6 s to 11 s (spin-polarised) on 16 vCPUs (AMD EPYC), summing to 25 s.", "r²SCAN+rVV10 relaxation, 3 runs (22 atoms): from 13 s (144 k-points, 2 steps) to 29 s (36 k-points, 17 steps) on 16 vCPUs (AMD EPYC), summing to 60 s.", "r²SCAN+rVV10 single point with band energies, 3 runs (22 atoms, 36 k-points): from 6 s (bands at 45 k-points) to 10 s (bands at 151 k-points) on 16 vCPUs (AMD EPYC), summing to 23 s.", "r²SCAN+rVV10+SOC single point with band energies (22 atoms, 36 k-points, bands at 16 k-points): 12 s on 16 vCPUs (AMD EPYC).", "Together these used 34 vCPU-minutes."]}}